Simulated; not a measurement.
{"formula": "BaRh", "space_group": "Pnma", "property": "Bader charges", "method": {"name": "r²SCAN, with Bader's analysis of the density", "program": "our DFT code", "known_error": "In our tests on over 100 crystals, our DFT code's and VASP's mean charges of an element differed by 0.01 e in the median, and by about 0.3 e at most, in perchlorates, where our DFT code's match a calculation with all the electrons."}, "notes": ["A Bader charge is not an oxidation state: in a salt it's usually smaller, and in an alloy it also counts how the atoms share the space.", "Our own script averages the atoms' charges, and gives any maximum of the density on a bond between two like atoms of a non-metal or metalloid to those atoms.", "Electrons between the atoms, as in an electride, count as an atom's unless the density has a maximum there."], "values": {"mean_charges_e": {"Ba": 1.11, "Rh": -1.11}, "mean_basin_volumes_Å3": {"Ba": 29.7, "Rh": 30.5}}, "structure": {"cell": {"a": 8.886, "b": 4.67, "c": 5.803}, "sites": [["Ba", "4c", 0.177, 0.25, 0.0691], ["Rh", "4c", 0.0186, 0.25, 0.555]], "relaxed_in": "r²SCAN", "starting_structure": "a calculated one from the Alexandria database"}, "ground_state": {"method": "r²SCAN", "program": "our DFT code", "energy_above_hull_meV_per_atom": 0, "magnetic_order": "none"}, "run_times": {"this_property": ["Our DFT code, r²SCAN single point with Bader charges (8 atoms, 360 k-points): 54 s on 4 vCPUs (Intel Xeon)."]}}